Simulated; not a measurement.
{"formula": "KTl2WCl8", "space_group": "P2/m", "property": "electric field gradients and quadrupole couplings", "method": {"name": "r²SCAN+U+rVV10 (U = 3 eV on W)", "program": "dft", "known_error": "In our tests on 74 crystals, none a known magnet or with a U, 83 quadrupole couplings lay typically 10% from the measured ones, but small ones can be far off, and in four salts with nearly degenerate d orbitals Fe's Mössbauer splittings were mostly 1.6 to 3 times too large."}, "notes": ["The gradients are for atoms at rest. Vzz is the tensor's principal value of largest size. A coupling is the size of eQVzz/h, for the isotope's tabulated quadrupole moment Q (Stone, IAEA, INDC(NDS)-0833, 2021). A site's number counts its element's sites in the structure's order.", "Spin–orbit coupling is left out, which can move the gradients at and beside Tl and W. In our tests it moved some heavy elements' by next to nothing, and Bi's in Bi₂Se₃ by over half.", "We haven't compared a gradient at Tl and W with measurement, so the known error doesn't cover it.", "The gradients are those of the magnetic state, whose order, uneven filling of the orbitals or slight distortion can give a site a gradient or an asymmetry that the structure's symmetry forbids. Where it makes a site's atoms differ, the largest is given. An NQR line leaves out the hyperfine field of that order, which would split it.", "The remaining notes are on the crystal's structure and ground state.", "The magnetic orders were compared without spin–orbit coupling, which is strong on W, and can change which is lowest.", "r²SCAN+U+rVV10 can choose the wrong magnetic order, or give one to a crystal that really has none."], "caution": "Some of these results are doubtful; see the notes after them.", "values": {"sites": {"K": {"Vzz_1e21_V_per_m2": -1.57, "asymmetry": 0.86, "isotope": "39K", "quadrupole_coupling_size_MHz": 2.29, "highest_NQR_line_MHz": 1.28}, "Tl": {"Vzz_1e21_V_per_m2": 18.1, "asymmetry": 0.64}, "W": {"Vzz_1e21_V_per_m2": 12.6, "asymmetry": 0.07}, "Cl1": {"Vzz_1e21_V_per_m2": -2.72, "asymmetry": 0.78, "Vzz_axis": "towards a neighbouring K", "isotope": "35Cl", "quadrupole_coupling_size_MHz": 5.38, "highest_NQR_line_MHz": 2.95}, "Cl2": {"Vzz_1e21_V_per_m2": 8.15, "asymmetry": 0.08, "Vzz_axis": "towards a neighbouring W", "isotope": "35Cl", "quadrupole_coupling_size_MHz": 16.1, "highest_NQR_line_MHz": 8.06}, "Cl3": {"Vzz_1e21_V_per_m2": 12.4, "asymmetry": 0.55, "Vzz_axis": "towards a neighbouring W", "isotope": "35Cl", "quadrupole_coupling_size_MHz": 24.6, "highest_NQR_line_MHz": 12.9}}}, "structure": {"cell": {"a": 5.759, "b": 8.989, "c": 7.638, "beta": 114.24}, "sites": [["K", "1a", 0, 0, 0], ["Tl", "2k", 0, 0.2372, 0.5], ["W", "1b", 0, 0.5, 0], ["Cl", "2m", 0.2981, 0, 0.7376], ["Cl", "2n", 0.2326, 0.5, 0.8185], ["Cl", "4o", 0.2636, 0.3117, 0.2044]], "relaxed_in": "r²SCAN+U+rVV10 (U = 3 eV on W)", "starting_structure": "a calculated one from the Alexandria database"}, "ground_state": {"method": "r²SCAN+U+rVV10", "program": "dft", "energy_above_hull_meV_per_atom": 99, "magnetic_order": "antiferromagnetic"}, "notes_on_the_results": {"notes": ["By Löwdin's projections, Cl1's p orbital along the axis of Vzz holds 1.91 electrons, and the two across it 1.81 each on average; Cl2's p orbital along the axis of Vzz holds 1.66 electrons, and the two across it 1.79 each on average; Cl3's p orbital along the axis of Vzz holds 1.66 electrons, and the two across it 1.87 each on average. These counts move charge from anions to cations, so they compare only between sites with like neighbours, and to about 0.03 electron. In our tests such counts followed large changes of a gradient, but not always those of about 10%.", "Where the asymmetry is near 1, Vzz's sign and axis say little.", "The remaining notes are on the crystal's structure and ground state.", "The crystal's strongest bonds, judged by their lengths, formed layers before its relaxation, and now form a three-dimensional network.", "The electrons with a U may settle in several states, and this is the lowest that a search found in this cell.", "The gap in r²SCAN+U+rVV10 may be too narrow, but a U on Mo or W can also open a gap in a crystal that is really a metal."]}, "run_times": {"this_property": ["r²SCAN+U+rVV10 single point with electric field gradients (24 atoms, 60 k-points, spin-polarised): 46 s on 16 vCPUs (Intel Xeon).", "r²SCAN+U+rVV10 single point (24 atoms, 60 k-points, spin-polarised): 82 s on 16 vCPUs (Intel Xeon).", "Together these used 34 vCPU-minutes."]}}